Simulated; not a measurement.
{"material": "amorphous SiO₂/largely crystalline HfO₂ with an oxide layer of 50% Ba and 50% La, at 3.6×10¹⁴ cations/cm²", "family": "thinner and thicker dipole layers between amorphous silica and largely crystalline hafnia", "design": {"dopant": "La", "codopant": "Ba", "share": 50, "cations": 4}, "added_cations_1e14_per_cm2": {"Ba": 1.81, "La": 1.81}, "method": "Learned potentials made this structure. NEP89 quenched the two films, and PET-MAD relaxed them, and then, with every mass set to 25 u, melted the middle of the stack at 5000 K, held it at 3200 K for 4.5 ps, cooled it to 1400 K in 9 ps and then to 100 K, and relaxed it. r²SCAN at 500 eV (PAW, Γ point, dipole correction) then relaxed it for up to 12 steps, towards 0.12 eV/Å. Atoms tagged 0 stayed where the potentials put them, and those tagged 2 moved as one body. The undoped stacks' and crystalline oxides' values were calculated beforehand in the DFT code, with the same PAW files. A threshold shift is the vacuum step of a blank, which is the same stack with a layer of HfO₂, less this stack's. The blank's layer has as many cations as this one. What HSE06 adds to the blank is taken from a blank with eight. No cell was tested for whether bonds still join the silica to the hafnia.", "check_against_measurements": "At this dose the method failed its check. With La, Al and Y, mean shifts from the blank were 0.165 V off, where predicting no shift gives 0.166, though the three came out in the measured order. From the stack with no layer, which wasn't the check's zero, they were 0.05 V off. The measured values were interpolated or scaled from other doses, and the other elements and quantities are unchecked at this one. No measured shift was compared for Ba. Measured with La alone, in other stacks: −55 mV for each 10¹⁴/cm² (Suarez-Segovia et al., IEEE Electron Device Letters), and −0.35 V from a cap of unknown dose (Sato et al., VLSI Symposium 2008).", "limits": "There is no silicon channel, gate metal or fixed charge, and the layer was put at the interface by hand. The potentials have no explicit long-range electrostatics. PET-MAD's energies favour large dipoles more than r²SCAN's do, so it probably exaggerates differences between layers. The slab's free faces can set its gap. The melt's height is fixed by an assumed volume for each oxide, which the added thickness mostly repeats.", "note": "This is one small glass. Its step scatters from glass to glass by 0.6 to 1.2 V, depending on the layer, so only the mean of many is a prediction. A state's shares are as the DFT code divides it among the atoms, and another division would give other shares.", "zero_of_the_shifts": "The blank only adds HfO₂ to HfO₂, which should shift nothing, yet its vacuum step lies 0.21 ± 0.05 V from that of the stack with no layer, for an unknown cause. So the zero of these shifts is unsure by about that much, and those from the blank were mostly more negative than the measured ones.", "threshold_shift_of_all_cells_V": {"mean": -0.642, "standard_error": 0.069, "cells": 128, "mean_from_the_stack_with_no_layer": -0.429}, "r2SCAN": {"vacuum_step_hafnia_less_silica_eV": -1.486, "slab_gap_eV": 4.294, "highest_filled_state_shares": {"O": 0.95, "Si": 0.04, "Hf": 0.01, "La": 0.0, "Ba": 0.0}, "lowest_empty_state_shares": {"O": 0.4, "Si": 0.0, "Hf": 0.6, "La": 0.0, "Ba": 0.0}, "threshold_shift_V": 0.064, "largest_force_left_eV_per_angstrom": 0.221, "dopants": {"Ba": {"effective_coordination_number": 6.61, "oxygen_bond_angstrom": 2.77, "share_of_its_oxygens_on_Si": 0.77, "share_of_its_oxygens_on_Hf": 0.54}, "La": {"effective_coordination_number": 5.61, "oxygen_bond_angstrom": 2.473, "share_of_its_oxygens_on_Si": 0.33, "share_of_its_oxygens_on_Hf": 0.75}}, "Si_O_Si_bridges": 44, "oxygens_on_one_Si": 9, "O_O_bonds": 0}, "HSE06_on_that_structure": {"vacuum_step_hafnia_less_silica_eV": -1.597, "slab_gap_eV": 5.437}, "structure_from_the_learned_potentials": {"cell_angstrom": [10.5, 10.5, 28.0], "elements": "O Si Si Si O O O Si O O O O O O O Si O O Si Si O O Si O O Si O O Si O Si O Si O Si O O O Si O O O O O Si Si O O O Si O O O O Si O O Si O O O O O Si O Si O Si Si Si O O O O Hf O O O Hf Hf O Hf O Hf Hf O O Hf O O O O Hf O O O O Hf Hf O O O Hf O O Hf O O O O Hf O Hf Hf O O Hf Hf Hf O O O O O O O O O Hf O O Hf Hf Hf Hf O O O O Hf O O O O O La O Ba O Ba La O O", "tags": "000101011001010100111011011100010111100000010000100101010111101011000101121212111112222212121112122222221121222112121211212212111121221211222111111111111", "positions_angstrom": [[7.743, 0.365, 5.533], [9.655, 6.299, 8.152], [7.18, 1.645, 6.408], [9.077, 7.136, 11.255], [1.966, 5.513, 5.735], [2.787, 3.771, 9.712], [10.245, 7.582, 7.367], [2.276, 9.16, 10.264], [3.838, 9.844, 16.8], [6.762, 8.245, 5.338], [7.498, 1.3, 7.986], [7.979, 0.729, 12.25], [8.402, 5.485, 7.501], [7.418, 0.872, 15.055], [0.429, 5.288, 8.073], [8.434, 10.278, 11.02], [3.124, 0.401, 6.759], [3.268, 7.054, 7.497], [3.468, 9.294, 15.288], [4.397, 7.483, 11.03], [6.997, 4.52, 14.119], [9.973, 4.476, 5.781], [7.672, 5.907, 13.676], [5.62, 7.866, 12.045], [5.882, 6.712, 7.326], [1.503, 6.558, 11.862], [8.82, 8.748, 11.34], [7.132, 10.144, 10.084], [1.796, 0.036, 7.629], [5.55, 1.588, 6.208], [4.544, 6.226, 8.084], [1.614, 0.029, 10.9], [3.195, 3.532, 8.176], [9.226, 6.68, 9.689], [1.91, 3.684, 11.058], [2.639, 3.282, 12.438], [1.205, 5.126, 11.137], [1.057, 1.199, 8.524], [6.973, 10.341, 8.535], [4.412, 6.795, 5.199], [4.245, 4.676, 7.702], [9.366, 8.758, 5.347], [4.045, 2.17, 8.284], [3.317, 6.586, 11.873], [7.913, 9.271, 5.928], [8.308, 4.665, 6.104], [7.144, 5.593, 5.3], [2.264, 9.379, 8.675], [3.815, 8.962, 10.697], [2.872, 6.86, 5.92], [5.365, 10.351, 8.177], [4.749, 6.629, 9.672], [7.734, 9.245, 7.576], [7.928, 6.284, 12.082], [6.051, 6.814, 5.714], [0.754, 2.488, 10.889], [7.751, 3.126, 6.078], [8.145, 0.223, 13.799], [7.4, 9.229, 13.678], [1.514, 7.838, 10.741], [2.37, 10.422, 14.847], [1.903, 3.441, 7.164], [10.375, 6.959, 12.182], [0.908, 4.65, 6.641], [9.627, 0.51, 10.203], [6.044, 8.359, 13.554], [0.64, 10.018, 6.658], [0.274, 8.526, 6.167], [4.538, 0.976, 7.326], [0.63, 1.08, 10.094], [1.712, 7.989, 5.529], [8.806, 2.162, 16.901], [0.763, 5.74, 16.792], [2.232, 5.769, 20.98], [9.924, 2.245, 18.574], [10.205, 2.273, 20.773], [6.075, 6.066, 17.054], [2.232, 9.269, 20.983], [4.979, 2.132, 18.683], [4.948, 5.909, 18.646], [6.15, 2.062, 17.096], [9.893, 5.705, 18.623], [3.701, 7.702, 18.623], [3.698, 9.268, 22.38], [6.362, 0.525, 21.278], [7.478, 2.276, 20.981], [4.95, 5.774, 20.796], [6.362, 7.523, 21.278], [1.166, 9.213, 17.289], [4.993, 0.522, 22.753], [3.274, 5.424, 17.611], [7.808, 4.025, 22.797], [10.044, 9.254, 18.622], [6.201, 0.499, 19.131], [3.401, 2.465, 17.469], [7.475, 9.274, 20.983], [2.76, 7.83, 15.571], [3.698, 2.267, 22.38], [8.955, 2.273, 22.361], [10.247, 7.523, 22.728], [7.807, 0.526, 22.796], [10.203, 5.772, 20.773], [3.697, 5.768, 22.378], [4.95, 9.273, 20.797], [0.883, 7.361, 19.059], [2.224, 0.546, 17.559], [2.55, 7.517, 22.796], [8.881, 0.442, 18.726], [2.55, 4.018, 22.796], [4.993, 7.519, 22.753], [1.118, 0.518, 21.261], [0.907, 2.077, 17.059], [2.158, 7.291, 17.46], [1.118, 4.018, 21.258], [3.632, 0.459, 18.996], [2.55, 0.518, 22.801], [0.361, 5.155, 14.676], [8.955, 5.772, 22.36], [2.01, 3.868, 17.222], [0.924, 4.035, 18.99], [10.248, 4.02, 22.729], [8.86, 7.558, 18.998], [10.246, 0.523, 22.729], [4.993, 4.022, 22.754], [6.34, 9.27, 17.155], [4.951, 2.275, 20.797], [8.878, 9.096, 16.875], [9.091, 6.163, 14.46], [4.93, 9.37, 18.618], [6.176, 7.578, 19.154], [2.233, 2.267, 20.982], [7.509, 7.572, 17.489], [1.117, 7.519, 21.258], [8.954, 9.272, 22.361], [7.537, 0.543, 17.069], [7.477, 5.773, 20.981], [1.616, 6.199, 13.547], [8.863, 3.988, 18.75], [7.808, 7.523, 22.795], [6.362, 4.024, 21.279], [10.203, 9.273, 20.773], [5.705, 4.037, 19.062], [0.898, 0.514, 19.126], [2.022, 3.94, 15.23], [9.768, 0.21, 13.978], [1.128, 1.886, 13.81], [10.16, 3.507, 14.047], [0.048, 8.531, 14.724], [4.754, 9.028, 14.306], [4.093, 5.097, 13.912], [7.468, 3.993, 16.45], [8.673, 5.977, 17.037], [6.49, 6.96, 14.261]]}, "structure_after_r2SCAN": {"cell_angstrom": [10.5, 10.5, 28.0], "elements": "O Si Si Si O O O Si O O O O O O O Si O O Si Si O O Si O O Si O O Si O Si O Si O Si O O O Si O O O O O Si Si O O O Si O O O O Si O O Si O O O O O Si O Si O Si Si Si O O O O Hf O O O Hf Hf O Hf O Hf Hf O O Hf O O O O Hf O O O O Hf Hf O O O Hf O O Hf O O O O Hf O Hf Hf O O Hf Hf Hf O O O O O O O O O Hf O O Hf Hf Hf Hf O O O O Hf O O O O O La O Ba O Ba La O O", "tags": "000101011001010100111011011100010111100000010000100101010111101011000101121212111112222212121112122222221121222112121211212212111121221211222111111111111", "positions_angstrom": [[7.743, 0.365, 5.533], [9.655, 6.299, 8.152], [7.18, 1.645, 6.408], [9.23, 7.134, 11.223], [1.966, 5.513, 5.735], [2.788, 3.753, 9.718], [10.245, 7.582, 7.367], [2.28, 9.059, 10.242], [4.538, 9.302, 16.685], [6.762, 8.245, 5.338], [7.498, 1.3, 7.986], [8.088, 0.577, 12.27], [8.402, 5.485, 7.501], [7.867, 0.504, 15.027], [0.429, 5.288, 8.073], [8.467, 10.239, 10.94], [3.124, 0.401, 6.759], [3.268, 7.054, 7.497], [4.009, 8.964, 15.174], [4.434, 7.466, 11.026], [7.342, 4.283, 13.926], [9.973, 4.476, 5.781], [7.908, 5.738, 13.57], [5.8, 7.756, 11.872], [5.882, 6.712, 7.326], [1.59, 6.464, 11.875], [8.897, 8.715, 11.152], [7.105, 10.159, 10.09], [1.796, 0.036, 7.629], [5.55, 1.588, 6.208], [4.544, 6.226, 8.084], [1.525, -0.118, 10.89], [3.195, 3.532, 8.176], [9.316, 6.628, 9.688], [1.918, 3.58, 11.066], [2.679, 3.126, 12.414], [1.22, 5.024, 11.217], [1.057, 1.199, 8.524], [6.973, 10.341, 8.535], [4.412, 6.795, 5.199], [4.245, 4.676, 7.702], [9.366, 8.758, 5.347], [4.045, 2.17, 8.284], [3.39, 6.583, 11.961], [7.913, 9.271, 5.928], [8.308, 4.665, 6.104], [7.144, 5.593, 5.3], [2.264, 9.379, 8.675], [3.817, 8.95, 10.764], [2.872, 6.86, 5.92], [5.365, 10.351, 8.177], [4.72, 6.607, 9.666], [7.734, 9.245, 7.576], [8.138, 6.198, 12.003], [6.051, 6.814, 5.714], [0.76, 2.414, 10.878], [7.751, 3.126, 6.078], [8.493, -0.087, 13.701], [7.796, 8.899, 13.55], [1.673, 7.617, 10.575], [2.887, 10.164, 15.036], [1.903, 3.441, 7.164], [10.542, 7.103, 12.162], [0.908, 4.65, 6.641], [9.589, 0.531, 10.102], [6.368, 8.15, 13.358], [0.64, 10.018, 6.658], [0.274, 8.526, 6.167], [4.538, 0.976, 7.326], [0.622, 1.014, 10.084], [1.712, 7.989, 5.529], [9.538, 1.539, 16.742], [1.574, 5.404, 16.812], [3.017, 5.264, 20.794], [10.66, 1.725, 18.387], [10.99, 1.768, 20.588], [6.967, 5.476, 16.881], [3.018, 8.764, 20.797], [5.679, 1.654, 18.517], [5.749, 5.39, 18.427], [6.886, 1.612, 17.004], [10.697, 5.19, 18.473], [4.489, 7.173, 18.489], [4.483, 8.763, 22.194], [7.148, 0.02, 21.092], [8.263, 1.771, 20.795], [5.735, 5.269, 20.61], [7.148, 7.018, 21.093], [1.877, 8.736, 17.149], [5.778, 0.017, 22.567], [4.106, 4.974, 17.284], [8.594, 3.52, 22.611], [10.793, 8.755, 18.464], [6.956, -0.012, 18.926], [4.106, 2.027, 17.292], [8.26, 8.769, 20.798], [3.402, 7.446, 15.333], [4.483, 1.762, 22.194], [9.74, 1.768, 22.175], [11.032, 7.018, 22.542], [8.592, 0.021, 22.61], [10.988, 5.267, 20.587], [4.482, 5.263, 22.192], [5.735, 8.768, 20.611], [1.68, 6.928, 18.939], [2.957, 0.123, 17.343], [3.335, 7.012, 22.611], [9.615, -0.076, 18.641], [3.335, 3.513, 22.61], [5.778, 7.014, 22.568], [1.903, 0.013, 21.075], [1.62, 1.658, 16.832], [2.934, 6.9, 17.307], [1.903, 3.513, 21.073], [4.384, -0.027, 18.802], [3.335, 0.012, 22.615], [0.492, 5.062, 14.96], [9.74, 5.267, 22.175], [2.736, 3.468, 17.045], [1.729, 3.57, 18.827], [11.034, 3.515, 22.543], [9.63, 6.992, 18.731], [11.031, 0.018, 22.543], [5.778, 3.516, 22.569], [7.078, 8.696, 16.98], [5.736, 1.77, 20.612], [9.607, 8.643, 16.717], [9.288, 6.102, 14.359], [5.672, 8.852, 18.448], [6.981, 7.042, 18.943], [3.018, 1.762, 20.797], [8.287, 7.021, 17.227], [1.902, 7.014, 21.073], [9.739, 8.767, 22.175], [8.213, 0.025, 17.031], [8.262, 5.268, 20.796], [1.621, 6.029, 13.586], [9.664, 3.491, 18.557], [8.593, 7.018, 22.609], [7.148, 3.519, 21.093], [10.988, 8.768, 20.588], [6.41, 3.538, 18.925], [1.644, 0.063, 18.92], [2.34, 3.68, 15.113], [10.124, 0.002, 13.755], [1.37, 1.784, 14.002], [10.248, 3.338, 14.549], [0.613, 8.395, 14.567], [5.173, 8.995, 14.066], [4.277, 4.942, 13.79], [8.166, 3.349, 15.992], [9.638, 5.405, 16.676], [6.627, 6.712, 14.082]]}, "run_times": ["melt and quench of 2 cells with the learned potential PET-MAD, 64 runs (153 atoms): 1,863 to 4,908 s each on 4 vCPUs (AMD EPYC, Intel Xeon).", "r²SCAN relaxation, 128 runs (153 atoms): 119 to 816 s each on 16 vCPUs (AMD EPYC, Intel Xeon).", "HSE06 single point, 4 runs (153 atoms): 329 to 444 s each on 16 vCPUs (AMD EPYC)."]}